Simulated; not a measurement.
{"formula": "CaZr(AsO4)2", "space_group": "I-4m2", "property": "infrared spectrum", "method": {"name": "r²SCAN, from the harmonic vibrations at Γ and the Born charges", "program": "dft", "known_error": "In our tests of r²SCAN on 200 measured infrared and Raman lines of 41 crystals, half of the frequencies were within 1.6% and nine in ten within 7%, soft ones worst, but no intensity was compared with a measurement."}, "notes": ["By symmetry, the optical modes are 4A1 + 2B1, seen in Raman spectra alone; 7B2 + 9E, seen in both Raman and infrared spectra; and 2A2, seen in neither.", "Only a few kinds of bond are examined in naming a mode's motion, so it may also stretch others.", "The lines are at their harmonic, transverse frequencies. Stability away from Γ wasn't calculated. Intensities are areas, averaged over directions and for a mole of the formula as it's written. A relative one has the largest as 100, and is null where symmetry forbids the line. Brackets give the direction of the field that is absorbed. Only the main shares of the kinetic energy are given.", "The remaining notes are on the crystal's structure and ground state.", "The gap in r²SCAN is typically 20 to 30% too narrow, by our tests."], "values": {"infrared_active_lines": 16, "strongest_line_cm-1": 767, "its_intensity_km_per_mol": 3521, "total_intensity_km_per_mol": 9494, "highest_polar_longitudinal_frequency_cm-1": 955, "lines": [{"frequency_cm-1": 80, "symmetry": "A2", "relative_intensity": null, "raman_active": false, "kinetic_energy": "O 100%", "motion": "turns AsO₄ groups"}, {"frequency_cm-1": 136, "symmetry": "E (⊥ c)", "relative_intensity": 0, "raman_active": true, "kinetic_energy": "As 48%, O 42%", "motion": "shifts AsO₄ groups"}, {"frequency_cm-1": 182, "symmetry": "E (⊥ c)", "relative_intensity": 1, "raman_active": true, "kinetic_energy": "O 58%, Zr 23%"}, {"frequency_cm-1": 190, "symmetry": "B2 (∥ c)", "relative_intensity": 2, "raman_active": true, "kinetic_energy": "Zr 32%, As 30%, Ca 26%"}, {"frequency_cm-1": 215, "symmetry": "A2", "relative_intensity": null, "raman_active": false, "kinetic_energy": "O 100%", "motion": "turns AsO₄ groups"}, {"frequency_cm-1": 216, "symmetry": "E (⊥ c)", "relative_intensity": 36, "raman_active": true, "kinetic_energy": "Zr 41%, O 38%"}, {"frequency_cm-1": 217, "symmetry": "B1", "relative_intensity": null, "raman_active": true, "kinetic_energy": "O 100%", "motion": "bends AsO₄ groups"}, {"frequency_cm-1": 257, "symmetry": "B2 (∥ c)", "relative_intensity": 28, "raman_active": true, "kinetic_energy": "Zr 39%, O 38%, As 23%", "motion": "stretches Zr–O"}, {"frequency_cm-1": 293, "symmetry": "E (⊥ c)", "relative_intensity": 0, "raman_active": true, "kinetic_energy": "Ca 43%, O 37%, As 16%"}, {"frequency_cm-1": 317, "symmetry": "E (⊥ c)", "relative_intensity": 8, "raman_active": true, "kinetic_energy": "O 66%, As 31%", "motion": "bends AsO₄ groups"}, {"frequency_cm-1": 317, "symmetry": "B2 (∥ c)", "relative_intensity": 16, "raman_active": true, "kinetic_energy": "Ca 62%, O 21%, As 16%"}, {"frequency_cm-1": 342, "symmetry": "E (⊥ c)", "relative_intensity": 19, "raman_active": true, "kinetic_energy": "O 79%, Ca 20%", "motion": "turns AsO₄ groups"}, {"frequency_cm-1": 350, "symmetry": "B1", "relative_intensity": null, "raman_active": true, "kinetic_energy": "O 100%", "motion": "bends AsO₄ groups"}, {"frequency_cm-1": 388, "symmetry": "A1", "relative_intensity": null, "raman_active": true, "kinetic_energy": "O 100%", "motion": "bends AsO₄ groups"}, {"frequency_cm-1": 438, "symmetry": "E (⊥ c)", "relative_intensity": 0, "raman_active": true, "kinetic_energy": "O 84%", "motion": "bends AsO₄ groups"}, {"frequency_cm-1": 439, "symmetry": "B2 (∥ c)", "relative_intensity": 10, "raman_active": true, "kinetic_energy": "O 58%, As 36%", "motion": "bends AsO₄ groups"}, {"frequency_cm-1": 507, "symmetry": "A1", "relative_intensity": null, "raman_active": true, "kinetic_energy": "O 100%", "motion": "bends AsO₄ groups"}, {"frequency_cm-1": 511, "symmetry": "B2 (∥ c)", "relative_intensity": 5, "raman_active": true, "kinetic_energy": "O 73%, As 25%", "motion": "bends AsO₄ groups"}, {"frequency_cm-1": 767, "symmetry": "E (⊥ c)", "relative_intensity": 100, "raman_active": true, "kinetic_energy": "O 81%, As 19%", "motion": "stretches As–O antisymmetrically"}, {"frequency_cm-1": 803, "symmetry": "B2 (∥ c)", "relative_intensity": 29, "raman_active": true, "kinetic_energy": "O 82%, As 18%", "motion": "stretches As–O antisymmetrically"}, {"frequency_cm-1": 834, "symmetry": "E (⊥ c)", "relative_intensity": 5, "raman_active": true, "kinetic_energy": "O 84%, As 16%", "motion": "stretches As–O antisymmetrically"}, {"frequency_cm-1": 874, "symmetry": "A1", "relative_intensity": null, "raman_active": true, "kinetic_energy": "O 100%", "motion": "stretches As–O symmetrically"}, {"frequency_cm-1": 896, "symmetry": "A1", "relative_intensity": null, "raman_active": true, "kinetic_energy": "O 100%", "motion": "stretches As–O symmetrically"}, {"frequency_cm-1": 913, "symmetry": "B2 (∥ c)", "relative_intensity": 12, "raman_active": true, "kinetic_energy": "O 83%, As 16%", "motion": "stretches As–O antisymmetrically"}]}, "structure": {"cell": {"a": 6.945, "c": 6.153}, "sites": [["Ca", "2a", 0, 0, 0], ["Zr", "2c", 0, 0.5, 0.25], ["As", "2b", 0, 0, 0.5], ["As", "2d", 0, 0.5, 0.75], ["O", "8i", 0.1916, 0, 0.6693], ["O", "8i", 0.3234, 0, 0.0622]], "relaxed_in": "r²SCAN", "starting_structure": "a calculated one, made by putting other elements into a structure from the Materials Project or the Crystallography Open Database and relaxing it with the learned potential PET-OMat"}, "ground_state": {"method": "r²SCAN", "program": "dft", "energy_above_hull_meV_per_atom": 9, "magnetic_order": "none"}, "notes_on_the_results": {"notes": ["The Born charges, as means over directions and each element's atoms, are 2.56 for Ca, 5.51 for Zr, 3.80 for As and −1.96 for O. A line's dipole needn't follow from the mean Born charges, since their principal values run from 2.74 to 4.81 for As and from −3.70 to −1.01 for O."]}, "run_times": {"this_property": ["r²SCAN DFPT Γ-point phonons, permittivity and Born charges with their ground state (12 atoms, 4×4×4 k-mesh, further k-points of its own for the field's response): 21 s on 16 vCPUs (AMD EPYC)."]}}